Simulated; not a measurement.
{"formula": "MgZn7Se8", "space_group": "F-43m", "property": "a dopant's or impurity's charge states, levels and formation energy", "of": {"defect": "Pb on Mg's site"}, "series": ["Guests on Mg's site in MgZn7Se8 (F-43m)", "Pb on Mg's site in different crystals"], "results": {"r²SCAN": {"method": {"name": "r²SCAN supercell at one k-point, searched from several starting structures in PBEsol, corrected for its size, and set against HSE06's band edges, with the energies of the states that are stable or nearly so from a larger supercell of 128 atoms", "program": "VASP 6.6.1 for the supercells and the alignment of the band edges, and our DFT code for the host's permittivities, gap in HSE06 and competing phases, with our own scripts for the search, the relaxations and the size correction", "known_error": "As it's run here, against 16 measured levels of s and p elements on a site (12 in Si or Ge), this method was 0.09 eV off on average, or 7% of the gap (34% at worst), where guessing mid-gap is 31% off. That passed our mark. It gave no value for 2 more. The tests of the method as it's run here weren't blind: the calculation, and our rules for which values count, were refined after results on those cases had been seen, though nothing was fitted to them. Formation energies were checked only for 8 interstitial 3d metals in Si, and were 0.43 eV (16%) from measured ones on average, and mostly too low.", "formation_energies": "They are VASP's, all raised by 0.03 eV, which is our DFT code's difference from it on single points at a charge of 0, each with its own elements. That is because VASP's PAW files here are lighter."}, "values": {"host_band_gap_in_HSE06_eV": 2.5, "stable_charges": [2, 1, 0], "further_charges_may_be_stable": true, "transition_levels": [{"charges": "+2/+1", "above_valence_band_eV": 0.52, "below_conduction_band_eV": 1.97}, {"charges": "+1/0", "above_valence_band_eV": 1.17, "below_conduction_band_eV": 1.33}], "formation_energy_with_fermi_level_at_valence_band_top_eV": {"+2": -0.14, "+1": 0.39, "0": 1.55}, "formation_energy_with_fermi_level_in_mid_gap_eV": 1.55, "growth_for_these_energies": {"favours_the_defect": "most", "chemical_potentials_from_elements_at_0_K_eV": {"Pb": 0.0, "Mg": -1.6}, "in_equilibrium_with": ["the phases into which the crystal would decompose, in its place", "solid PbSe from the Materials Project", "solid MgSe from the Materials Project"]}, "unpaired_electrons": {"+2": 0, "+1": 1, "0": 0}}, "bader_charges": {"method": "Bader's partition of r²SCAN's density in our DFT code, on VASP's structures and spins, in units of e. They are usually much smaller than formal charges.", "by_the_cell's_charge": {"+2": {"guest": 1.01, "atom_that_it_replaces": 1.64, "nearest_neighbours": [{"element": "Se", "count": 4, "mean_charge": -0.66, "in_the_perfect_crystal": -1.04}]}, "+1": {"guest": 0.93, "atom_that_it_replaces": 1.64, "nearest_neighbours": [{"element": "Se", "count": 4, "mean_charge": -0.75, "in_the_perfect_crystal": -1.04}]}, "0": {"guest": 0.89, "atom_that_it_replaces": 1.64, "nearest_neighbours": [{"element": "Se", "count": 4, "mean_charge": -0.86, "in_the_perfect_crystal": -1.04}]}}}, "second_code": {"method": "Our DFT code repeated the stable states in r²SCAN as single points on VASP's structures and spins, with its own PAW files and its own energies of the elements. It then searched each for a lower electronic state, with the spin free and the atoms held. The structures, the band edges, any change in a larger supercell and any hydrogen-like estimate are taken from the first calculation, so those aren't checked.", "levels_above_valence_band": {"(+2/+1)": {"VASP_eV": 0.52, "dft_eV": 0.56, "difference_as_percent_of_the_gap": 1.3}, "(+1/0)": {"VASP_eV": 1.17, "dft_eV": 1.18, "difference_as_percent_of_the_gap": 0.4}}, "formation_energy_from_the_elements_in_mid_gap": {"VASP_eV": 3.13, "dft_eV": 3.15, "difference_as_percent": 0.8}, "search_by_charge": {"+2": "It found no state more than 0.05 eV lower.", "+1": "It found no state more than 0.05 eV lower.", "0": "It found no state more than 0.05 eV lower."}}, "g0w0": {"method": "Our DFT code ran G₀W₀ from r²SCAN, without spin–orbit coupling, on the host's own cell, with a k-mesh of 2×2×2, and on the defect's closed shells, with the supercell's 64 sites and one k-point. A closed shell's quasiparticle gives the level with the atoms held, and our own code corrects that for the cell's size, taking its charge as a point. VASP's energy of the relaxation that follows is added where an electron leaves, and subtracted where one arrives. A level that takes several electrons at once is the mean of its steps. These levels weren't converged in the cell's size or checked against measurements, and a d or f level can depend strongly on the functional from which G₀W₀ starts.", "host's_gap_eV": 2.88, "levels": {"(+2/+1)": {"r²SCAN's_level_as_percent_of_HSE06's_gap": 21, "G₀W₀'s_level_above_its_valence_band_eV": 0.71, "as_percent_of_its_gap": 25, "steps": [{"from_charge": 2, "to_charge": 1, "G₀W₀'s_level_with_the_atoms_held_eV": 1.09, "r²SCAN's_relaxation_energy_eV": 0.33, "change_in_a_larger_supercell_eV": -0.04}]}, "(+1/0)": {"r²SCAN's_level_as_percent_of_HSE06's_gap": 47, "G₀W₀'s_level_above_its_valence_band_eV": 1.32, "as_percent_of_its_gap": 46, "steps": [{"from_charge": 0, "to_charge": 1, "G₀W₀'s_level_with_the_atoms_held_eV": 0.94, "r²SCAN's_relaxation_energy_eV": 0.37, "change_in_a_larger_supercell_eV": 0.01}]}}}}, "HSE06": {"method": {"name": "HSE06 supercell at one k-point, with the atoms relaxed from where r²SCAN left them after a search in PBEsol, and corrected for its size, with r²SCAN's changes of energy in a larger supercell of 128 atoms", "program": "Our DFT code, after the semilocal runs in VASP 6.6.1, with our own scripts for the search, the relaxations and the size correction", "known_error": "As it's run here, against 18 measured levels of s and p elements on a site (13 in Si or Ge), this method was 0.08 eV off on average, or 9% of the gap (36% at worst), and mostly too high, where guessing mid-gap is 32% off. That passed our mark. The tests of the method as it's run here weren't blind: the calculation, and our rules for which values count, were refined after results on those cases had been seen, though nothing was fitted to them."}, "values": {"host_band_gap_eV": 2.5, "stable_charges": [2, 1, 0], "further_charges_may_be_stable": true, "transition_levels": [{"charges": "+2/+1", "above_valence_band_eV": 0.63, "below_conduction_band_eV": 1.86}, {"charges": "+1/0", "above_valence_band_eV": 1.16, "below_conduction_band_eV": 1.33}], "capture_of_a_carrier": {"charge_before": 1, "captures": "electron", "zero_phonon_line_eV": 1.33, "relaxation_energy_eV": 0.32, "mean_phonon_energy_meV": 24, "huang_rhys_factor": 13.3, "classical_barrier_to_nonradiative_capture_eV": 0.81, "emission_peak_if_radiative_eV": 1.01, "emission_width_at_300_K_eV": 0.31}}}, "DD-RSH-CAM": {"method": {"name": "DD-RSH-CAM supercell at one k-point, with the atoms relaxed from where r²SCAN left them after a search in PBEsol, and corrected for its size, with r²SCAN's changes of energy in a larger supercell of 128 atoms", "program": "Our DFT code, after the semilocal runs in VASP 6.6.1, with our own scripts for the search, the relaxations and the size correction", "known_error": "As it's run here, against 16 measured levels of s and p elements on a site (13 in Si or Ge), this method was 0.10 eV off on average, or 10% of the gap (42% at worst), and mostly too high, where guessing mid-gap is 31% off. That passed our mark. It gave no value for 2 more. The tests of the method as it's run here weren't blind: the calculation, and our rules for which values count, were refined after results on those cases had been seen, though nothing was fitted to them."}, "values": {"host_band_gap_eV": 3.2, "stable_charges": [2, 1, 0], "further_charges_may_be_stable": true, "transition_levels": [{"charges": "+2/+1", "above_valence_band_eV": 1.01, "below_conduction_band_eV": 2.19}, {"charges": "+1/0", "above_valence_band_eV": 1.53, "below_conduction_band_eV": 1.67}], "capture_of_a_carrier": {"charge_before": 1, "captures": "electron", "zero_phonon_line_eV": 1.67, "relaxation_energy_eV": 0.35, "mean_phonon_energy_meV": 24, "huang_rhys_factor": 14.7, "classical_barrier_to_nonradiative_capture_eV": 1.22, "emission_peak_if_radiative_eV": 1.32, "emission_width_at_300_K_eV": 0.33}}}}, "formation_energy_from_the_elements_in_mid_gap": {"about": "The guest comes from its element at 0 K, and any atom that it replaces returns to its own, so no compound limits their chemical potentials. The Fermi level is in the middle of HSE06's gap, and each method has its own lowest charge there. The elements have r²SCAN's structures and magnetic orders in each method, but for weak moments and moves worth under 0.05 eV, and any change that r²SCAN found in a larger supercell is added in each. Unless it's noted otherwise, the r²SCAN and rev-vdW-DF2 values are VASP's, shifted by our DFT code's difference from it on single points in r²SCAN. The HSE06 value comes from the same code and supercells as its levels, with no dispersion forces. The rev-vdW-DF2 value comes from single points in VASP on r²SCAN's structures and spins, at each charge within 0.5 eV of the lowest in r²SCAN. HSE06's and rev-vdW-DF2's formation energies haven't been checked against measurements.", "r²SCAN": {"program": "VASP, shifted towards our DFT code", "charge": 0, "energy_eV": 3.15}, "HSE06": {"program": "our DFT code", "charge": 0, "energy_eV": 3.22, "by_charge_with_fermi_level_at_valence_band_top_eV": {"+2": 1.43, "+1": 2.06, "0": 3.22}}, "rev-vdW-DF2": {"program": "VASP, shifted towards our DFT code", "charge": 0, "energy_eV": 3.08}, "agreement": {"on_the_sign": "they agree", "spread_eV": 0.14, "spread_as_percent_of_the_mean_size": 4}}, "explaining_quantities": {"about": "These are for the first supercell, and the charges that came out stable, except those whose energy is only an estimate. Each functional relaxes from the last one's structure, and stops once it's predicted to gain under 8 meV more (16 in r²SCAN, after its first step), so distances may be a few hundredths of an Å off its own minimum, or still the last one's. One k-point can split bonds that should be equal, by as much as 6% for a soft centre in a narrow gap, and so a splitting of that size doesn't show a real distortion. A guest's move off its site may be false too. Orbitals are Kohn–Sham ones at the supercell's one k-point, which misses the band edges, and count from that functional's own valence-band top with no correction for the cell's charge, so they aren't transition levels. The nearest atoms needn't all be bonded.", "host_band_edges_on_r²SCAN's_structure_with_the_mean_potentials_aligned": {"r²SCAN": {"valence_band_top_eV": 0.0, "conduction_band_bottom_eV": 1.95}, "HSE06": {"valence_band_top_eV": -0.34, "conduction_band_bottom_eV": 2.16}}, "host_static_permittivity_in_r²SCAN_principal_values": [9.2, 9.2, 9.2], "r²SCAN": {"moments_and_shares": "within VASP's atomic spheres", "nearest_atoms_of_the_replaced_atom_Å": {"Se": [2.52, 2.52, 2.52, 2.52]}, "by_charge": {"+2": {"no_atom_moved_in_this_functional": true, "nearest_atoms_Å": {"Se": [2.65, 2.65, 2.65, 2.66]}, "guest_off_its_site_Å": 0.03, "largest_move_of_a_host_atom_Å": 0.17, "the_cell's_moment_μB": 0, "highest_filled_orbital": {"eV": -0.21, "percent_on_the_guest": 0}, "lowest_empty_orbital": {"eV": 0.76, "percent_on_the_guest": 23}}, "+1": {"nearest_atoms_Å": {"Se": [2.74, 2.77, 2.77, 2.78]}, "guest_off_its_site_Å": 0.03, "largest_move_of_a_host_atom_Å": 0.28, "the_cell's_moment_μB": 1, "moment_on_the_guest_μB": 0.1, "highest_filled_orbital": {"eV": 0.55, "percent_on_the_guest": 20}, "lowest_empty_orbital": {"eV": 0.99, "percent_on_the_guest": 21}}, "0": {"nearest_atoms_Å": {"Se": [2.85, 2.86, 2.86, 2.86]}, "guest_off_its_site_Å": 0.23, "largest_move_of_a_host_atom_Å": 0.41, "the_cell's_moment_μB": 0, "highest_filled_orbital": {"eV": 0.81, "percent_on_the_guest": 18}, "lowest_empty_orbital": {"eV": 2.73, "percent_on_the_guest": 0}}}}, "HSE06": {"moments_and_shares": "Hirshfeld's and Voronoi's, in our DFT code", "nearest_atoms_of_the_replaced_atom_Å": {"Se": [2.52, 2.52, 2.52, 2.52]}, "by_charge": {"+2": {"nearest_atoms_Å": {"Se": [2.63, 2.63, 2.63, 2.63]}, "guest_off_its_site_Å": 0.03, "largest_move_of_a_host_atom_Å": 0.14, "the_cell's_moment_μB": 0, "highest_filled_orbital": {"eV": -0.23, "percent_on_the_guest": 0}, "lowest_empty_orbital": {"eV": 1.46, "percent_on_the_guest": 19}}, "+1": {"nearest_atoms_Å": {"Se": [2.73, 2.74, 2.74, 2.74]}, "guest_off_its_site_Å": 0.03, "largest_move_of_a_host_atom_Å": 0.24, "the_cell's_moment_μB": 1, "moment_on_the_guest_μB": 0.12, "highest_filled_orbital": {"eV": 0.76, "percent_on_the_guest": 16}, "lowest_empty_orbital": {"eV": 1.58, "percent_on_the_guest": 17}}, "0": {"nearest_atoms_Å": {"Se": [2.82, 2.83, 2.83, 2.83]}, "guest_off_its_site_Å": 0.23, "largest_move_of_a_host_atom_Å": 0.37, "the_cell's_moment_μB": 0, "highest_filled_orbital": {"eV": 0.97, "percent_on_the_guest": 15}, "lowest_empty_orbital": {"eV": 3.31, "percent_on_the_guest": 1}}}}, "DD-RSH-CAM": {"moments_and_shares": "Hirshfeld's and Voronoi's, in our DFT code", "nearest_atoms_of_the_replaced_atom_Å": {"Se": [2.51, 2.51, 2.51, 2.51]}, "by_charge": {"+2": {"nearest_atoms_Å": {"Se": [2.62, 2.62, 2.62, 2.62]}, "guest_off_its_site_Å": 0.03, "largest_move_of_a_host_atom_Å": 0.14, "the_cell's_moment_μB": 0, "highest_filled_orbital": {"eV": -0.24, "percent_on_the_guest": 0}, "lowest_empty_orbital": {"eV": 2.06, "percent_on_the_guest": 20}}, "+1": {"nearest_atoms_Å": {"Se": [2.73, 2.73, 2.73, 2.73]}, "guest_off_its_site_Å": 0.03, "largest_move_of_a_host_atom_Å": 0.25, "the_cell's_moment_μB": 1, "moment_on_the_guest_μB": 0.13, "highest_filled_orbital": {"eV": 0.92, "percent_on_the_guest": 17}, "lowest_empty_orbital": {"eV": 2.16, "percent_on_the_guest": 18}}, "0": {"nearest_atoms_Å": {"Se": [2.82, 2.83, 2.83, 2.83]}, "guest_off_its_site_Å": 0.25, "largest_move_of_a_host_atom_Å": 0.39, "the_cell's_moment_μB": 0, "highest_filled_orbital": {"eV": 1.13, "percent_on_the_guest": 16}, "lowest_empty_orbital": {"eV": 4.0, "percent_on_the_guest": 2}}}}}, "structure": {"host": {"relaxed_in": "r²SCAN", "relaxed_by": "our DFT code", "cell": {"a": 11.404}, "sites": [["Mg", "4a", 0, 0, 0], ["Zn", "4b", 0.5, 0.5, 0.5], ["Zn", "24g", 0.0001, 0.25, 0.25], ["Se", "16e", 0.128, 0.128, 0.128], ["Se", "16e", 0.6251, 0.6251, 0.6251]], "starting_structure": "an ordered model of a disordered alloy, made by putting other elements into a structure from the Materials Project or the Crystallography Open Database and relaxing it with the learned potential PET-OMat"}, "defect_in_r²SCAN": {"supercell_vectors_Å": [[0.0, 11.404, 0.0], [-11.404, 0.0, 0.0], [0.0, 0.0, 11.404]], "the_16_nearest_atoms_from_the_guest_by_charge_Å": {"+2": [["Se", 1.55, 1.55, 1.49], ["Se", -1.49, 1.55, -1.55], ["Se", 1.55, -1.49, -1.55], ["Se", -1.53, -1.53, 1.53], ["Zn", -2.9, -2.9, -0.08], ["Zn", 0.08, -2.9, 2.9], ["Zn", 2.92, -0.04, 2.88], ["Zn", -0.05, 2.92, 2.89], ["Zn", -2.88, -0.04, -2.92], ["Zn", 2.92, -2.88, 0.04], ["Zn", -2.89, 2.92, 0.04], ["Zn", -2.9, 0.08, 2.9], ["Zn", -0.04, -2.89, -2.92], ["Zn", 0.09, 2.92, -2.92], ["Zn", 2.93, 0.09, -2.93], ["Zn", 2.93, 2.93, -0.09]], "+1": [["Se", 1.59, -1.56, -1.59], ["Se", -1.61, -1.59, 1.61], ["Se", -1.59, 1.62, -1.59], ["Se", 1.6, 1.62, 1.59], ["Zn", -0.03, -2.88, -2.91], ["Zn", 2.91, -2.88, 0.03], ["Zn", 2.9, 0.06, -2.9], ["Zn", -2.91, -2.89, -0.03], ["Zn", 0.04, -2.89, 2.92], ["Zn", -2.9, -0.01, -2.91], ["Zn", 2.91, -0.01, 2.91], ["Zn", -2.91, 0.06, 2.92], ["Zn", 0.04, 2.93, -2.9], ["Zn", 2.9, 2.93, -0.04], ["Zn", -2.91, 2.94, 0.04], ["Zn", -0.03, 2.94, 2.91]], "0": [["Se", 1.53, -1.87, -1.53], ["Se", -1.64, -1.66, 1.65], ["Se", 1.54, 1.52, 1.87], ["Se", -1.87, 1.52, -1.54], ["Zn", -0.17, 2.76, -2.77], ["Zn", 2.77, 2.76, 0.17], ["Zn", 2.77, -0.18, -2.77], ["Zn", -0.16, 2.77, 3.07], ["Zn", -3.07, 2.77, 0.16], ["Zn", -0.16, -3.08, -2.78], ["Zn", 2.78, -3.08, 0.16], ["Zn", -3.08, -0.17, -2.79], ["Zn", 2.79, -0.17, 3.08], ["Zn", -2.98, -0.11, 2.98], ["Zn", -2.98, -2.99, 0.1], ["Zn", -0.1, -2.99, 2.98]]}}}, "notes": {"on all the methods": ["Charges from +2 to 0 were calculated, in a supercell of 64 atoms whose images lie 11.4 Å apart. There, at one mean-value k-point, away from Γ, VASP relaxed 22 defect structures with PBEsol, and then, with r²SCAN, the best at each charge that the defect held. A relaxation stops, often at its first step in the second functional, once it is predicted to gain under 4 meV more in the first or 8 meV in the second (16 after its first step), and that gain is counted. One that runs out of steps may have up to 50 meV left. The size correction (after Kumagai and Oba) uses a static permittivity of 9.2. Of the structures in PBEsol, 12 began from random distortions, at charges of +2, +1 and 0. Where PBEsol left other forms near the best there, the lowest few were relaxed in r²SCAN too. That stage found no clearly lower state that is counted. Since the first supercell's size can decide between close structures, one more of them, at a charge of 0, was relaxed in r²SCAN in a larger one too. No clearly lower state came of that.", "Spin–orbit coupling is left out, and could move a level in the 6p shell of Pb by half an eV or more, though hardly one in its 6s shell. No run was made at a negative charge, since the search stops where PBEsol shows no level of the defect's own for more electrons, so such a state isn't ruled out.", "Only the nearest neighbours are listed, so longer bonds may be left out.", "Every value leaves out spin–orbit coupling, which in r²SCAN narrows the host's gap by 0.12 eV (6%).", "The host was relaxed with its symmetry kept. On a coarser k-mesh that both codes took, VASP's gap with the supercell's PAW files differs from our DFT code's in HSE06 by −0.019 eV (−0.7%), and in DD-RSH-CAM by −0.023 eV (−0.7%).", "DD-RSH-CAM's share of exact exchange comes from the electronic permittivity in r²SCAN, and wasn't made self-consistent. Fitted to the screening in the random-phase approximation on r²SCAN's bands, its inverse range is 1.22 Å⁻¹.", "The search can still miss a lower structure. In 91 settled defects of a random sample, twelve further random starting structures at each charge that they held lowered the least energy at some Fermi level by over 0.1 eV in 11, in r²SCAN's first supercell. The median of those falls was 0.4 eV (17% of the gap), and the largest 1.9 eV. Counting unstable charges too, 27 of 424 states fell by over 0.1 eV. This record's values include no such further random structures.", "To scale any error here, 0.1 eV is 4% of this crystal's gap in HSE06. The tests and other runs of ours that the methods' notes cite mostly used earlier builds of the programs."], "on r²SCAN": ["Aligned by the mean electrostatic potential, HSE06's valence-band top lies 0.34 eV below r²SCAN's, and its conduction-band bottom 0.20 eV above r²SCAN's, whose gap is 1.95 eV with the supercell's settings. Unless it is said below, a deep level stays put while those edges move, so its depth changes by that edge's shift.", "With r²SCAN, VASP also relaxed the states that are stable or nearly so in a larger supercell, of 128 atoms whose images lie 16.1 Å apart, and corrected them likewise. That changed their energies by +0.05 eV at +2, +0.01 eV at +1 and +0.02 eV at 0. The results include those changes, while the structures and the relaxation that follows a capture are the first cell's. Any other charge takes the change of the nearest one that was repeated. Counting from the valence-band top, the first cell alone gave (+2/+1) at 0.56 eV; (+1/0) at 1.15 eV.", "At a charge of +2, it has 4 Se at 2.65 Å, where Mg had 4 Se at 2.53 Å. At a charge of +1, with one unpaired electron and 88% of the atoms' spin on four Se and one Pb, it has 4 Se at 2.74 to 2.78 Å, where Mg had 4 Se at 2.53 Å. At a charge of 0, it has 4 Se at 2.86 Å, where Mg had 4 Se at 2.53 Å.", "These energies put the crystal 8 meV per atom above its competing phases of other formulas, which is within the functional's error, so it is taken as level with them, which narrows the chemical potentials' range or fixes them.", "Of that relaxation, 0.08 eV is the correction for the cell's size, mostly for the ions' polarisation beyond it. The motion and its forces are only those within the cell. By the forces that set off that motion, the phonons' mean energy is 24 meV, and so the Huang–Rhys factor is 10. That makes the band 0.18 eV wide at half its height in the cold, and 0.28 eV at 300 K. The two states' parabolas cross 1.2 eV up, which is the classical barrier to capture without light. Any error in HSE06's gap passes into these energies. Stiff modes rule the phonons' mean energy, so the Huang–Rhys factor is a lower bound. In our tests of an earlier version of this method in GaN, emission peaks were 0.15 to 0.9 eV too low, or 4 to 26% of its gap.", "With the Fermi level less than 0.07 eV above the valence-band top its energy is below zero, so it would form until it had pushed the Fermi level back.", "HSE06 often makes so wide a gap too narrow, by a few tenths of an eV or, in the widest, by over 2 eV, so levels may lie further from one edge or both than is given, and one just inside the true gap may be missed. The edges' error also passes into the formation energies of charged states, and of those with a shallow or localised carrier.", "The chemical potentials rest on energies at 0 K in r²SCAN, by our DFT code, of the elements, the host and any competing phases, each relaxed within its symmetry and searched for lower magnetic states in small cells. Those phases were picked from lists of known and predicted crystals by earlier calculations and learned potentials' estimates, so one may have been missed. Unmeasured cells that seem to be only the host with a little of the guest weren't counted.", "The formation energy depends only on the difference between the two chemical potentials, and other pairs may give the same."], "on HSE06": ["Our DFT code then relaxed the perfect cell and three of the defect's structures in HSE06, on the same lattice. The perfect cell's atoms hardly moved. The valence-band top and the gap of 2.50 eV are HSE06's by our DFT code for the crystal's own cell, whose atoms were relaxed likewise, but on a k-mesh and with its symmetry kept. That hardly changed the gap.", "At each structure's end our DFT code searched for a lower electronic state, with the net spin free. The atoms were held in that search, so it can miss a state that is lower only once they have moved. For the states that count it found none more than 0.03 eV lower.", "With r²SCAN, VASP also relaxed the states that are stable or nearly so in a larger supercell, of 128 atoms whose images lie 16.1 Å apart, and corrected them likewise. That changed their energies by +0.05 eV at +2, +0.01 eV at +1 and +0.02 eV at 0. HSE06 wasn't run in that cell, and its energies at those charges are given the same changes. Any other charge takes the change of the nearest one that was repeated.", "No negative state was found to be stable in the gap.", "At a charge of +2, it has 4 Se at 2.63 Å, where Mg had 4 Se at 2.53 Å. At a charge of +1, with one unpaired electron and 81% of the atoms' spin on four Se and one Pb, it has 4 Se at 2.74 Å, where Mg had 4 Se at 2.53 Å. At a charge of 0, it has 4 Se at 2.83 Å, where Mg had 4 Se at 2.53 Å.", "The defect's own relaxation in HSE06 gained 0.02 eV at +2, 0.02 eV at +1 and 0.03 eV at 0.", "The atoms then move, by 2.9 amu^½ Å in mass-weighted distance, and give 0.32 eV to phonons, so the emission peaks at 1.01 eV. Of that relaxation, 0.08 eV is the correction for the cell's size, mostly for the ions' polarisation beyond it. The motion and its forces are only those within the cell. By the forces that set off that motion, the phonons' mean energy is 24 meV, and so the Huang–Rhys factor is 13. That makes the band 0.21 eV wide at half its height in the cold, and 0.31 eV at 300 K. The two states' parabolas cross 0.81 eV up, which is the classical barrier to capture without light. Any error in HSE06's gap passes into these energies. Stiff modes rule the phonons' mean energy, so the Huang–Rhys factor is a lower bound. This hybrid's light, as it's calculated here, wasn't checked against measurement.", "HSE06 often makes so wide a gap too narrow, by a few tenths of an eV or, in the widest, by over 2 eV, so levels may lie further from one edge or both than is given, and one just inside the true gap may be missed."], "on DD-RSH-CAM": ["Our DFT code then relaxed the perfect cell and three of the defect's structures in DD-RSH-CAM, on the same lattice. The perfect cell's atoms moved by up to 0.01 Å, which gained 0.02 eV, and the defect's structures were given the same moves beforehand. The valence-band top and the gap of 3.20 eV are DD-RSH-CAM's by our DFT code for the crystal's own cell, whose atoms were relaxed likewise, but on a k-mesh and with its symmetry kept. That hardly changed the gap. DD-RSH-CAM's share of exact exchange falls from 100% at short range to 16% at long range, which is the inverse of the crystal's electronic permittivity, and is half way between at 0.4 Å.", "At each structure's end our DFT code searched for a lower electronic state, with the net spin free. The atoms were held in that search, so it can miss a state that is lower only once they have moved. For the states that count it found none more than 0.03 eV lower.", "With r²SCAN, VASP also relaxed the states that are stable or nearly so in a larger supercell, of 128 atoms whose images lie 16.1 Å apart, and corrected them likewise. That changed their energies by +0.05 eV at +2, +0.01 eV at +1 and +0.02 eV at 0. DD-RSH-CAM wasn't run in that cell, and its energies at those charges are given the same changes. Any other charge takes the change of the nearest one that was repeated.", "As the Fermi level rises through the gap, the defect's charge goes from +2 to +1, then 0. (+2/+1) lies 1.01 eV above the valence-band top and 2.19 eV below the conduction-band bottom. (+1/0) lies 1.53 eV above the valence-band top and 1.67 eV below the conduction-band bottom. No negative state was found to be stable in the gap.", "At a charge of +2, it has 4 Se at 2.62 Å, where Mg had 4 Se at 2.52 Å. At a charge of +1, with one unpaired electron and 82% of the atoms' spin on four Se and one Pb, it has 4 Se at 2.73 Å, where Mg had 4 Se at 2.52 Å. At a charge of 0, it has 4 Se at 2.83 Å, where Mg had 4 Se at 2.52 Å.", "The defect's own relaxation in DD-RSH-CAM gained 0.02 eV at +2, 0.02 eV at +1 and 0.02 eV at 0.", "At a charge of +1 the defect can capture an electron from the conduction-band bottom, which frees 1.67 eV. The atoms then move, by 4.4 amu^½ Å in mass-weighted distance, and give 0.35 eV to phonons, so the emission peaks at 1.32 eV. Of that relaxation, 0.08 eV is the correction for the cell's size, mostly for the ions' polarisation beyond it. The motion and its forces are only those within the cell. By the forces that set off that motion, the phonons' mean energy is 24 meV, and so the Huang–Rhys factor is 15. That makes the band 0.22 eV wide at half its height in the cold, and 0.33 eV at 300 K. The two states' parabolas cross 1.2 eV up, which is the classical barrier to capture without light. Any error in DD-RSH-CAM's gap passes into these energies. Stiff modes rule the phonons' mean energy, so the Huang–Rhys factor is a lower bound. This hybrid's light, as it's calculated here, wasn't checked against measurement."]}, "run_times": ["HSE06 single point, with a search for lower states, in our DFT code, 2 runs (64 atoms): 235 to 266 s each on 8 vCPUs (AMD EPYC, Intel Xeon).", "HSE06 relaxation, with a search for lower states, in our DFT code, 5 runs (64 atoms): 91 to 1,688 s each on 8 vCPUs (AMD EPYC, Intel Xeon).", "HSE06 band edges of the host in our DFT code (16 atoms): 20 s on 16 vCPUs (AMD EPYC).", "HSE06 relaxation of the host's own cell in our DFT code (16 atoms): 105 s on 8 vCPUs (Intel Xeon).", "HSE06 band edges of the host in our DFT code (16 atoms): 64 s on 8 vCPUs (AMD EPYC).", "DD-RSH-CAM single point, with a search for lower states, in our DFT code, 2 runs (64 atoms): 280 to 413 s each on 8 vCPUs (AMD EPYC, Intel Xeon).", "DD-RSH-CAM relaxation, with a search for lower states, in our DFT code, 5 runs (64 atoms): 210 to 1,355 s each on 8 vCPUs (AMD EPYC, Intel Xeon).", "DD-RSH-CAM band edges of the host in our DFT code (16 atoms): 48 s on 16 vCPUs (AMD EPYC).", "DD-RSH-CAM relaxation of the host's own cell in our DFT code (16 atoms): 224 s on 8 vCPUs (Intel Xeon).", "DD-RSH-CAM band edges of the host in our DFT code (16 atoms): 260 s on 8 vCPUs (Intel Xeon).", "HSE06 single point of a reference in our DFT code, 2 runs (1 to 2 atoms): 15 to 17 s each on 8 vCPUs (AMD EPYC).", "r²SCAN single point, with a search for lower states, in our DFT code, 4 runs (64 atoms): 51 to 150 s each on 8 vCPUs (AMD EPYC).", "r²SCAN single point of a reference in our DFT code, 2 runs (1 to 2 atoms): 3 to 4 s each on 8 vCPUs (AMD EPYC).", "G₀W₀ of the host in our DFT code (16 atoms): 23 s on 16 vCPUs (AMD EPYC).", "G₀W₀ of a doped supercell in our DFT code, 2 runs (64 atoms): 135 to 138 s each on 16 vCPUs (AMD EPYC)."]}